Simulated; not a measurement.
{"formula": "La2BiN", "space_group": "P4/nmm", "property": "phonon-limited electrical resistivity", "method": {"name": "An attempt at harmonic phonons and their coupling to the electrons by linear response in PBEsol, with spin–orbit coupling, and then at the Boltzmann equation, whose result our own script scales to the converged plasma energy", "program": "dft"}, "notes": ["The second relaxation and the linear response have no dispersion forces.", "The second relaxation has no spin–orbit coupling.", "It's in PBEsol since we don't run r²SCAN's linear response with spin–orbit coupling."], "caution": "Some of these results are doubtful; see the notes after them.", "structure": {"origin_choice": 2, "cell": {"a": 4.81, "c": 9.498}, "sites": [["La", "2a", 0.75, 0.25, 0], ["La", "2c", 0.25, 0.25, 0.3269], ["Bi", "2c", 0.25, 0.25, 0.6995], ["N", "2c", 0.25, 0.25, 0.0884]], "relaxed_in": "r²SCAN+rVV10", "starting_structure": "a calculated one from the Materials Project"}, "values": {"resistivity_300K_microohm_cm": null}, "ground_state": {"method": "r²SCAN+rVV10", "program": "dft", "energy_above_hull_meV_per_atom": 0, "magnetic_order": "none"}, "notes_on_the_results": {"notes": ["No value is given. It is a semimetal or a poor metal, with a plasma energy of 1.1 eV in PBEsol, whose few carriers depend too much on the functional and the mesh.", "The run's numbers follow all the same. They may be far off.", "The DFT code relaxed the crystal again in PBEsol, where its volume is 2.4% smaller. Linear response gave its harmonic phonons and their coupling to the electrons, with spin–orbit coupling, on a mesh that stands for a supercell 13 Å wide. The electrons' smearing of 0.4 eV, with which the phonons were calculated, can hide a weak charge-density wave. For the sums over the Fermi surface, the phonons and their coupling were interpolated onto a much denser mesh.", "By the Boltzmann equation, phonons give a perfect crystal 180 μΩ cm at 300 K, as the inverse of its mean conductivity. It is 171 in the plane of a and b, and 199 along c.", "Carriers, in PBEsol: a plasma energy of 1.08 eV, 0.12 states per eV per atom at the Fermi level, and a root mean square speed of 0.31 × 10⁶ m/s. The plasma energy is a root mean square over directions. It is 1.14 in the plane of a and b, and 0.935 along c.", "Scattering: λ = 0.19, and λ_tr = 0.19 with each collision counted by how much it turns the current. Half of λ_tr comes from phonons under 12.0 meV. The lifetime, by Drude's formula, is 23.5 fs.", "In μΩ cm, the resistivity is 1207 λ_tr over the square of the plasma energy in eV, times 0.94 for how fully 300 K excites the phonons, and times 0.95 for the rest: the current favours the states that scatter least, and the bands change within kT of the Fermi level. With only the temperature and the phonons' excitation changed, as in Ziman's formula, it rises by 0.370% per K at 300 K, and falls to 30.5 μΩ cm at 77 K, where that formula errs high. Half of the resistivity at 77 K comes from phonons under 8.8 meV.", "The mean free path, weighted by the current, is 9.83 nm. A square wire 8 nm wide along a, the best of three directions at right angles, would have 319 μΩ cm, if its walls scatter every electron diffusely. Wires in other directions may differ: in our two tests on cubic metals, they gave up to 7% more in NiAl, and about twice as much in ReO₃.", "By Drude's formula, the resistivity is scaled from the plasma energy on the Fermi surface's mesh to the converged one. The mean free path isn't scaled, and its change with the mesh isn't given. With an eighth of the points on the mesh for the Fermi surface, the resistivity comes out 7% higher, and changes by up to 7% along single directions, and the wire's differs by 5%. That is usually mostly the coarser mesh's own error, and no error bar. The full mesh's density of states is within 3% of the converged one. The phonons' own mesh wasn't refined. At q = (0, 0, 0.5), q = (0.5, 0, 0.5) and q = (0.5, 0.5, 0.5) in the reciprocal axes of the cell that is given, where a distortion would double the primitive cell, the phonons are merely interpolated, so an instability there could be missed.", "The remaining notes are on the crystal's structure and ground state.", "The ground state's bands, in r²SCAN+rVV10, touch or overlap only slightly, and that functional can close a real gap.", "Spin–orbit coupling takes the ground state's density of states at the Fermi level from 0.06 to 0.10 per eV per atom."], "on_the_method": {"known_error": "In our tests on 16 heavy metals it gave 0.6 to 1.3 times the measured resistivities, and typically 0.85 times. Those runs had passed the checks that this one failed."}}, "run_times": {"this_property": ["PBEsol single point, 2 runs (8 atoms): 7 s (75 k-points) and 13 s (432 k-points) on 4 vCPUs (Intel Xeon).", "PBEsol relaxation (8 atoms, 192 k-points, 6 steps): 24 s on 4 vCPUs (Intel Xeon).", "PBEsol+SOC DFPT electron–phonon coupling with its ground state, Boltzmann resistivity and Eliashberg equations (8 atoms, 64 k-points, 8-point q-mesh, 1,728-point fine k- and q-mesh): 56 min on 60 vCPUs (AMD EPYC).", "Together these used 56 vCPU-hours."]}}